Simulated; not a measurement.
{"formula": "Co3Fe4(PO4)6", "space_group": "P-1", "property": "altermagnetism and spin splitting", "method": {"name": "r²SCAN+U (U = 2.3 eV on Co and 2.5 eV on Fe)", "program": "dft", "known_error": "Its classing of a given order agreed with a second analysis for all 137 antiferromagnets in our tests, so it is as sure as the calculated order and structure."}, "notes": ["These values belong to the calculated collinear order, which may well not be the real one, and another order would have others.", "The remaining notes are on the crystal's structure and ground state.", "In our tests on oxides, the gap in r²SCAN with a U missed measured ones by 0.5 eV on average, and was about as often too wide as too narrow.", "r²SCAN+U can choose the wrong magnetic order, or give one to a crystal that really has none."], "values": {"is_altermagnet": false, "largest_spin_moment_within_a_sphere_μB": 3.97}, "structure": {"cell": {"a": 6.354, "b": 7.927, "c": 9.314, "alpha": 104.48, "beta": 108.65, "gamma": 101.6}, "sites": [["Co", "1a", 0, 0, 0], ["Co", "2i", 0.2931, 0.8099, 0.2895], ["Fe", "2i", 0.0469, 0.7243, 0.5281], ["Fe", "2i", 0.3827, 0.4515, 0.1144], ["P", "2i", 0.0899, 0.5919, 0.8317], ["P", "2i", 0.2264, 0.1483, 0.7709], ["P", "2i", 0.3927, 0.2253, 0.3681], ["O", "2i", 0.0157, 0.1892, 0.6614], ["O", "2i", 0.0616, 0.5479, 0.6526], ["O", "2i", 0.1095, 0.7847, 0.9152], ["O", "2i", 0.1246, 0.5391, 0.1629], ["O", "2i", 0.2108, 0.9498, 0.7078], ["O", "2i", 0.2267, 0.1979, 0.9438], ["O", "2i", 0.2483, 0.2737, 0.4648], ["O", "2i", 0.2657, 0.0355, 0.2349], ["O", "2i", 0.309, 0.538, 0.9148], ["O", "2i", 0.373, 0.7746, 0.51], ["O", "2i", 0.4475, 0.3657, 0.2888], ["O", "2i", 0.4555, 0.2671, 0.7751]], "relaxed_in": "r²SCAN+U (U = 2.3 eV on Co and 2.5 eV on Fe)", "starting_structure": "a measured one from the Crystallography Open Database"}, "ground_state": {"method": "r²SCAN+U", "program": "dft", "energy_above_hull_meV_per_atom": 0, "magnetic_order": "antiferromagnetic"}, "notes_on_the_results": {"notes": ["In the calculated order, spins are parallel out to 3.12 Å, and opposed in all of the Co2–Fe2 pairs at 3.16 Å and in all of the Co2–Fe1 pairs at 3.22 Å. An element's sites are numbered as they come in the structure. The real crystal's pattern can be another.", "It isn't an altermagnet, since a translation takes one spin's atoms to the other's, which makes the two spins' bands the same at every k-point. None of the orders that were searched is one."]}}